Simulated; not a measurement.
{"formula": "BaAg2Al", "space_group": "R-3m", "property": "optical response and colour of a metal", "method": {"name": "r²SCAN", "program": "dft", "known_error": "In our tests on 21 metals, its reflectance near 633 nm missed the measured one by 4 percentage points in the median, but by 19 to 28 in copper, TiN and AuAl₂, and in an earlier test by 38 in VN."}, "notes": ["The spectrum is that of independent particles, without local fields or spin–orbit coupling. The free electrons' damping isn't calculated, but taken as 0.1 eV. The transitions between bands are smeared by 0.1 eV, and their lifetimes, which would smooth peaks and dips, are left out.", "A reflectance is a flat surface's at normal incidence, and the colour is that of its mirror reflection in daylight. They and ε are means over polarisations. The film is free-standing and has that mean ε, and the sunlight is AM1.5G. The sphere is far smaller than the wavelength, and a value for a range is a mean over photon energy. The dip is the lowest clear local minimum from 390 to 750 nm, and its place is only rough.", "r²SCAN puts the filled d bands of Ag too high, so any transitions from them begin too low, in a true metal by some tenths of an eV.", "The lowest plasmon is taken as the first energy at which ε₁ rises through zero with an ε₂ under 2, or under 5 if that zero is sharp. The strongest peak of energy loss can lie far higher. Over 8 eV ε₁ often grazes zero, so the plasmon can be many eV wide, and another zero could have counted. Its energy hasn't been tested against measurement."], "values": {"unscreened_plasma_energy_of_free_electrons_eV": 5.15, "least_unscreened_plasma_energy_over_polarisations_eV": 2.02, "polarisation_of_plasmon_and_onset": "across c", "lowest_plasmon_eV": 8.0, "interband_onset_eV": null, "reflectance_percent": {"450 nm": 42, "550 nm": 66, "633 nm": 70, "650 nm": 69}, "permittivity_at_633_nm": {"ε1": -9.9, "ε2": 8.2}, "dip_in_reflectance": {"wavelength_nm": 400, "reflectance_percent": 22}, "interband_ε2": {"0.5 eV": 38, "0.75 eV": 21, "1 eV": 17, "1.25 eV": 15, "1.5 eV": 15, "2 eV": 7.1, "3 eV": 3.8, "5 eV": 3.5}, "plasmonic_quality_−ε1/ε2_at_633_nm": 1.2, "colour_CIELAB": {"L*": 85, "a*": -5, "b*": 23, "C*": 23}, "sunlight_absorbed_by_an_opaque_piece_percent": 36, "daylight_through_a_10_nm_film_percent": 55, "width_of_hyperbolic_range_eV": 0.0, "absorption_of_a_small_sphere_in_water_um2_per_um3": {"400 to 700 nm": 40, "700 to 1350 nm": 5.3}, "mean_interband_ε2_from_800_to_2500_nm": 20}, "structure": {"cell": {"a": 4.62, "c": 17.464}, "sites": [["Ba", "3a", 0, 0, 0], ["Ag", "6c", 0, 0, 0.1939], ["Al", "3b", 0, 0, 0.5]], "relaxed_in": "r²SCAN", "starting_structure": "a calculated one from the Alexandria database"}, "ground_state": {"method": "r²SCAN", "program": "dft", "energy_above_hull_meV_per_atom": 43, "magnetic_order": "none"}, "notes_on_the_results": {"notes": ["The free electrons' plasma energy is 5.15 eV (6.1 across c and 2.0 along c). The plasmon is given for light polarised across c, where the crystal conducts best. That polarisation's ε₁ first rises through zero at 2.97 eV, but with an ε₂ of 2.8 that is too damped to count as a plasmon. With such a loss a zero counts only if its width is under a fifth of its energy, and this one's width is 0.60 eV. The lowest zero that is sharp, or has little loss, is the plasmon at 8.00 eV.", "Up to 8 eV, the mean ε₂ of the transitions between bands has a local peak of 10 at 3.6 eV. For light polarised across c, the ε₂ of the transitions between bands is already over 1 at 0.3 eV, the lowest energy that is looked at, so no onset is given. A clear window, in which it stays under 1 just above the plasmon, is looked for only where the plasmon lies under 5 eV.", "At 633 nm, by axis, ε is −14 + 6.8i across c and −2.5 + 11i along c. Depending on the polarisation, it reflects 80% across c and 49% along c, a contrast of 31 points.", "Between 0.5 and 5 eV, a small sphere of it in water absorbs with its most prominent peak at 2.61 eV, where its cross-section for each volume is 88 μm² per μm³ and ε is −3.5 + 2.4i for the polarisation that absorbs most. The sphere's plasmon needs ε₁ near −3.5 and a small ε₂.", "From 4.84 eV to 6.01 eV, ε₁ is negative for one polarisation and positive for another, and that is the widest of several such stretches. But to count as hyperbolic it has to be larger in size than ε₂ in both, and no such range is 0.05 eV wide. Within that stretch it comes nearest at 5.40 eV, where ε is −0.95 + 3.8i across c and 1.2 + 4.7i along c."]}, "run_times": {"this_property": ["r²SCAN single point with independent-particle optics (4 atoms, 675 k-points, 62 bands, k·p interpolation between the k-points): 32 s on 4 vCPUs (AMD EPYC)."]}}